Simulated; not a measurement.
{"formula": "ZrCoAs", "space_group": "F-43m", "property": "band gap", "method": {"name": "HSE06, without phonons or spin–orbit coupling, but for the values that name the coupling", "program": "dft", "known_error": "In our tests on eight compounds of Cr, Fe, Co or Ni without moments, HSE06's gap was always wider than the measured one, by 0.5 to 2.3 eV, about as much as it lay above plain r²SCAN's."}, "notes": ["HSE06's band edges were sought on its k-mesh, at points where the ground state's bands lie at or near their edges, and where its own levels pointed to a narrower gap. So a place that symmetry doesn't fix is usually taken from those bands, and is only rough.", "Coordinates of k are in the reciprocal axes of the conventional cell."], "values": {"band_gap_eV": 1.85, "gap_type": "indirect", "valence_top_at": "L", "conduction_bottom_at": "X", "least_direct_gap_eV": 2.64, "least_direct_gap_at": "near k = (0.29, 0, 0)", "band_gap_with_spin_orbit_eV": 1.84}, "structure": {"cell": {"a": 5.804}, "sites": [["Zr", "4a", 0, 0, 0], ["Co", "4c", 0.25, 0.25, 0.25], ["As", "4b", 0.5, 0.5, 0.5]], "relaxed_in": "r²SCAN", "starting_structure": "a calculated one from the Alexandria database"}, "ground_state": {"method": "r²SCAN", "program": "dft", "energy_above_hull_meV_per_atom": 0, "band_gap_eV": 1.37, "magnetic_order": "none"}, "notes_on_the_results": {"notes": ["The gap with spin–orbit coupling is HSE06's, less the 0.01 eV that the coupling takes from the gap in r²SCAN on this structure."]}, "run_times": {"this_property": ["HSE06 single point with band energies (3 atoms, 7×7×7 k-mesh, bands at 5 k-points): 18 s on 16 vCPUs (AMD EPYC).", "r²SCAN+SOC single point with band energies (3 atoms, 6×6×6 k-mesh, with a search for the band edges over many further k-points): 10 s on 4 vCPUs (AMD EPYC).", "Together these used 5.5 vCPU-minutes.", "Of these, the runs added for a study of the band edges with spin–orbit coupling (methods run: r²SCAN+SOC) used 40 vCPU-seconds.", "A calculation may also rest on runs that weren't added for it."]}}